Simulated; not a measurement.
{"formula": "FeCo4Pt5", "space_group": "Pmmm", "property": "magnetic ground state among collinear orders", "method": {"name": "r²SCAN", "program": "dft", "known_error": "On metals of V to Ni other than oxides and halides in our tests, it told rightly whether a magnet has a net moment or is an antiferromagnet in 82 of 96, made strong magnets' net moments 14% too large on average, and gave moments to 13 of 22 that have no magnetic order. Its competing phases and elements may have used any of our builds. Put on one zero, their energies agreed within 0.13 meV per atom in nine of ten, but about one magnetic run in fifty ended in another state."}, "notes": ["The moments are spins alone, and a site's is that within a sphere whose radius is about 0.4 of its atom's shortest bond.", "A label such as Co1 counts that element's sites, in the structure's order.", "The values with spin–orbit coupling rest on a further run, with no atom moved and the spins started along c. All the others leave it out.", "Moments that are too large can reverse the polarisation's sign, as they do in iron.", "r²SCAN puts the magnetic metals Cr, Fe and Co too low in energy beside many of their compounds, so one that has been made can seem unstable, most of all where that element is among its competing phases.", "In our tests r²SCAN made most magnetic metals' net moments too large, a few by over half. A weak moment can be several times too large, and even a large one may not be real."], "caution": "Some of these results are doubtful; see the notes after them.", "values": {"magnetic_order": "ferromagnetic", "kind_of_order_is_decided_in_this_method": true, "net_moment_μB_per_formula_unit": 13.41, "magnetisation_T": 1.16, "site_moments_μB": {"Fe": 3.34, "Co1": 2.2, "Co2": 2.19, "Pt1": 0.4, "Pt2": 0.39, "Pt3": 0.4}, "spin_polarisation_at_fermi_level_percent": -55, "with_spin_orbit": {"sizes_of_spin_moments_μB": {"Fe": 3.32, "Co": 2.17, "Pt": 0.38}, "net_spin_moment_μB_per_formula_unit": 13.23}, "without_it_on_the_same_k_points": {"sizes_of_spin_moments_μB": {"Fe": 3.33, "Co": 2.19, "Pt": 0.39}, "net_spin_moment_μB_per_formula_unit": 13.33}, "list_of_orders": [{"order": "parallel spins", "energy_meV_per_magnetic_atom": 0}, {"order": "spins opposed in none of the Co2–Co2 pairs at 2.62 Å, none of the Co1–Co2 pairs at 2.68 Å, none of the Fe–Fe pairs at 2.69 Å, none of the Co1–Fe pairs at 2.73 Å and half of the Fe–Fe pairs at 3.73 Å", "energy_meV_per_magnetic_atom": 30}, {"order": "spins opposed in none of the Co2–Co2 pairs at 2.62 Å, none of the Co1–Co2 pairs at 2.68 Å, none of the Fe–Fe pairs at 2.69 Å, none of the Co1–Fe pairs at 2.73 Å and all of the Fe–Fe pairs at 3.73 Å", "energy_meV_per_magnetic_atom": 34}, {"order": "spins opposed in all of the Co2–Co2 pairs at 2.62 Å, none of the Co1–Co2 pairs at 2.68 Å, none of the Fe–Fe pairs at 2.69 Å, none of the Co1–Fe pairs at 2.73 Å and none of the Fe–Fe pairs at 3.73 Å", "energy_meV_per_magnetic_atom": 37}, {"order": "Co opposed to Fe (spins opposed in none of the Co2–Co2 pairs at 2.62 Å, none of the Co1–Co2 pairs at 2.68 Å, none of the Fe–Fe pairs at 2.69 Å, all of the Co1–Fe pairs at 2.73 Å and none of the Fe–Fe pairs at 3.73 Å)", "energy_meV_per_magnetic_atom": 41}]}, "structure": {"cell": {"a": 2.689, "b": 3.722, "c": 13.463}, "sites": [["Fe", "1a", 0, 0, 0], ["Co", "2q", 0, 0, 0.2033], ["Co", "2q", 0, 0, 0.4024], ["Pt", "1h", 0.5, 0.5, 0.5], ["Pt", "2t", 0.5, 0.5, 0.1017], ["Pt", "2t", 0.5, 0.5, 0.3009]], "relaxed_in": "r²SCAN", "starting_structure": "a calculated one from the Alexandria database"}, "ground_state": {"method": "r²SCAN", "program": "dft", "energy_above_hull_meV_per_atom": 19}, "notes_on_the_results": {"notes": ["By their coarse meshes of k-points, the list's energies can be several meV off.", "The polarisation is averaged over about 0.1 eV, and is negative since it favours the minority spin.", "This is the lowest state found from 35 collinear starts. The list's distances and energies, per Fe or Co atom, are from rougher runs with fewer k-points, on the structure relaxed from parallel spins. With the two compared states relaxed and with the full k-points, the best other state (spins opposed in none of the Co2–Co2 pairs at 2.62 Å, none of Co1–Co2 at 2.68 Å, none of Fe–Fe at 2.69 Å, none of Co1–Fe at 2.73 Å and all of Fe–Fe at 3.73 Å) lies 23 meV per Fe or Co atom higher. The list leaves out further states, from +51 up.", "The best other state, which lay at +34 meV per Fe or Co atom in the rougher runs, has relaxed into a structure that differs from the ground state's by a strain of up to 2.2%. A start with parallel spins that is relaxed from there reaches no clearly lower form."]}}